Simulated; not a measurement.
{"film": "amorphous In–Zn oxide (In:Zn = 1:5)", "defect": "one H in an oxygen vacancy", "method": "Plane-wave PAW DFT in VASP 6.6.1, with the potentials In_d, Ga_d_GW, Zn, O and H, at 450 eV, in a periodic amorphous cell of about 72 metal atoms, made self-consistent at the one k-point (¼, ¼, ¼). Each run begins with a rough one in PBEsol, which in a charged cell gives a BRMIX warning, as it starts from neutral atoms. Every run is a single point at a structure that r²SCAN relaxed in our DFT code, in a cell that a learned potential had quenched. A defect's structure is a minimum from a search about one site. It needn't be the lowest there, nor its charge the stable one. The cell has one defect for about 100 O, and a uniform background cancels any charge. Its O are matched to the perfect film's by the least movement, which also names any vacant site, and a distance from the defect is from the nearest of that site and its H. r²SCAN and LAK are meta-GGAs, and HSE06 is a screened hybrid. A quadrupole coupling, as NMR sees it, is C_Q = eQV_zz/h, where V_zz is the largest principal value in size of the electric field gradient at the nucleus, with the atoms at rest and no spin. η is that tensor's asymmetry, from 0 to 1, and near 1 the sign of C_Q means little. Q is 2.85783 for ²H, −25.58 for ¹⁷O, 772 for ¹¹⁵In, 107 for ⁷¹Ga and 122 for ⁶⁷Zn, in mb (Pyykkö, Mol. Phys. 116, 1328, 2018), the last good to 8%. The cores are frozen, so their polarisation is left out. The atoms described are any H, any hydroxyl's O, the nearest metal to any H on metal and, where electrons are trapped, the nearby metal or pair of metals whose spheres gain most s electrons in r²SCAN. Beside an H, those must also match the metals that hold the electrons in our DFT code. If that leaves no O or no metal, the most changed one is added, which is that within 4 Å whose 1s level the defect moves most, up or down. In, Ga and Zn count as bonded to O within 2.65, 2.35 and 2.5 Å, and to H within 2.45, 2.2 and 2.25, and H to O within 1.3.", "film's_making": "The film is modelled by 6 cubic, periodic and stoichiometric cells of 150 atoms, with no surface and no hydrogen of their own. A learned potential cooled each from a melt, at 30 K/ps from 1,900 to 700 K, at no pressure. Most compositions were cooled more slowly, but those like this one then tend to crystallise. 2 more of this film's cells were dropped for beginning to crystallise. r²SCAN relaxed the cells to zero pressure, though a cube keeps a shear stress of about 1 GPa, and aged them: it put a vacancy (neutral, and +2) or a proton at each O, or a hydride beside each metal atom, relaxed, undid that and relaxed again, and kept any form that was over 0.04 eV lower with no O–O or metal–metal bond. A wider search can still find lower ones. A sputtered or ALD film isn't made so, and its structure may differ.", "known_errors": "Against PySCF's r²SCAN with all electrons in 11 small molecules, the gradients at In, Ga and Zn were on average 10 to 12% too small with the usual potentials, and 2 to 4% with semicore ones, which free the next s and p shells. With either they were about 4% too small at O, and 3% too large at H. In four cells of amorphous InGaZnO₄, semicore potentials raised In's by 10%, Ga's by 9% and Zn's by 4%. No value here is corrected for that. In five defects' cells with the usual potentials, a cutoff of 600 eV or four k-points moved an element's in r²SCAN by under 1% on average. No larger cell was tried, and no second code has repeated a film.", "lab_check": "Against seven measured couplings of Zn, Ga and O in crystalline oxides and hydroxides, r²SCAN's median miss was 20%, which misses our bar of 15%, LAK's 20% and HSE06's 18%. r²SCAN's were 20 to 26% too small at three Ga, 43% at the one Zn, and up to 17% too large at three O. With semicore potentials, which we tried afterwards, its median miss was 18%. We found none at In or H, or in a film.", "series": "Quadrupole couplings: single H atoms in oxygen vacancies in amorphous In–Zn oxide (In:Zn = 1:5)", "cell": {"name": "cell 2, site 143, from a later search", "atoms_with_no_defect": "In12 Zn60 O78", "side_Å": 12.24, "film's_density_g/cm³": 5.92}, "charge": "−1", "hydrogen_is": "H on metal", "metals_about_the_vacant_site_in_the_perfect_film": "InZn3", "atoms_within_4_Å_of_the_defect_or_described_below,_by_their_numbers_in_this_cell,_xyz_in_Å": "the vacant site: -1.09 0.29 0.68; H 149: 0.00 0.00 0.00; Zn 68: 0.67 1.10 -0.88; Zn 14: -1.71 -1.14 0.27; Zn 29: -0.73 0.24 2.51; Zn 50: 1.54 -1.16 0.06; In 6: -2.87 1.22 1.30; O 116: -0.05 -2.31 0.38; O 78: -2.26 2.27 -0.64; O 148: 2.63 0.54 -0.03; O 93: 0.13 0.57 -2.76; O 107: 1.14 0.44 2.58; O 123: -1.68 1.99 2.95; O 147: -2.25 -1.12 -1.59; Zn 37: -2.87 0.77 -1.79; O 82: 1.10 2.91 -0.59; Zn 16: -0.78 -1.13 -2.93; O 106: -1.69 -0.92 3.68; O 124: 2.49 -1.37 -1.88; O 146: -3.26 -2.52 0.88; Zn 23: -0.81 3.54 -0.76; Zn 44: -2.27 -2.51 2.57; O 120: -4.32 -0.13 2.22; O 111: 2.43 -2.23 1.56; Zn 12: 1.97 0.15 -3.22; Zn 61: -0.29 -3.68 -0.97; Zn 57: 0.69 -3.37 1.84", "about_this_form": ["In r²SCAN this form's highest filled level lies over the conduction edge or within 0.3 eV of it, so in a larger cell the band may take its electrons.", "Its H is bonded as at charge +1, and metals nearby trap the two further electrons. Except in Ga-rich films with no In, such forms nearly always lie over their site's form at +1 in HSE06, even with the Fermi level at the conduction edge."], "nuclei": [{"nucleus": "²H of atom 149", "is": "an H on metal", "neighbours_(and_how_many_O_each_metal_has)": "Zn at 1.56 Å (3 O), Zn at 1.93 Å (4 O), Zn at 2.07 Å (3 O); nearest O at 2.34 and 2.68 Å", "C_Q_MHz": {"r²SCAN": 0.066, "LAK": 0.068, "HSE06": 0.066}, "η": {"r²SCAN": 0.38, "LAK": 0.37, "HSE06": 0.4}}, {"nucleus": "¹⁷O of atom 116", "is": "the most changed O within 4 Å", "neighbours_(and_how_many_O_each_metal_has)": "Zn at 1.93 Å (4 O), Zn at 1.95 Å (4 O), Zn at 1.99 Å (4 O), Zn at 2.04 Å (3 O)", "from_the_defect_Å": 2.34, "in_the_perfect_film": "Zn at 1.93 Å (4 O), Zn at 1.96 Å (4 O), Zn at 1.97 Å (4 O), Zn at 1.99 Å (4 O)", "moved_from_there_Å": 0.2, "in_the_perfect_film_in_r²SCAN": {"C_Q_MHz": 1.58, "η": 0.79}, "C_Q_MHz": {"r²SCAN": -1.35, "LAK": -1.25, "HSE06": -1.36}, "η": {"r²SCAN": 0.53, "LAK": 0.56, "HSE06": 0.54}}, {"nucleus": "⁶⁷Zn of atom 68", "is": "the nearest metal to an H on metal", "neighbours": "O at 1.88, 2.03 and 2.20 Å; H at 1.56 Å; nearest metal Zn at 2.59 Å", "from_the_defect_Å": 1.56, "in_the_perfect_film": "O at 1.92, 1.98, 2.06 and 2.23 Å; nearest metal Zn at 2.76 Å", "moved_from_there_Å": 0.51, "in_the_perfect_film_in_r²SCAN": {"C_Q_MHz": 22.5, "η": 0.86}, "C_Q_MHz": {"r²SCAN": 36.0, "LAK": 36.7, "HSE06": -37.4}, "η": {"r²SCAN": 0.99, "LAK": 0.98, "HSE06": 0.97}}, {"nucleus": "¹¹⁵In of atom 6", "is": "a metal with a share of the trapped electrons", "neighbours": "O at 2.16, 2.18, 2.18 and 2.29 Å; nearest metal Zn at 2.65 Å", "from_the_defect_Å": 2.1, "in_the_perfect_film": "O at 2.10, 2.14, 2.14, 2.19 and 2.23 Å; nearest metal Zn at 2.87 Å", "moved_from_there_Å": 0.26, "s_electrons_gained_in_r²SCAN": 0.11, "in_the_perfect_film_in_r²SCAN": {"C_Q_MHz": 169, "η": 0.54}, "C_Q_MHz": {"r²SCAN": -193, "LAK": -207, "HSE06": -214}, "η": {"r²SCAN": 0.31, "LAK": 0.27, "HSE06": 0.29}}], "other_atoms_within_4_Å": {"columns": "the atom (and its neighbours), its distance from the defect in Å, C_Q in MHz in the perfect film in r²SCAN, the same here in r²SCAN, LAK and HSE06, and η here in r²SCAN", "rows": ["Zn 14 (3 O and 1 H, was 4 O) 1.60 15.3 12.4 13.2 13.5 0.84", "Zn 29 (3 O, was 4 O) 1.87 -20.2 -25.5 -25.3 -26.0 0.94", "Zn 50 (4 O and 1 H, was 4 O) 1.93 25.1 -22.7 -23.1 -23.6 0.94", "O 78 (InZn3) 2.65 -2.50 -2.73 -2.59 -2.83 0.39", "O 148 (InZn3) 2.68 -2.96 2.04 1.90 2.17 0.10", "O 93 (Zn4) 2.82 -1.67 1.82 1.79 1.85 0.50", "O 107 (InZn2, was InZn3) 2.85 3.83 4.38 4.13 4.50 0.41", "O 123 (InZn3) 2.91 3.17 2.69 2.47 2.79 0.48", "O 147 (Zn4) 2.91 2.02 -2.27 -2.22 -2.26 0.98", "Zn 37 (4 O) 3.08 21.2 19.4 19.9 19.8 0.57", "O 82 (Zn4) 3.16 -2.60 3.13 2.91 3.26 0.64", "Zn 16 (4 O) 3.23 -17.5 -15.8 -16.1 -16.8 0.65", "O 106 (Zn4) 3.30 2.21 -2.03 1.92 -1.97 0.96", "O 124 (In2Zn2) 3.40 2.98 -2.67 -2.47 -2.91 0.90", "O 146 (InZn3) 3.56 -3.65 -3.96 -3.90 -4.13 0.91", "Zn 23 (4 O) 3.56 14.3 15.7 16.1 16.1 0.38", "Zn 44 (4 O) 3.58 14.9 -16.3 -16.7 -17.1 0.86", "O 120 (In3Zn) 3.60 3.30 2.97 2.76 3.05 0.14", "O 111 (InZn3) 3.65 -2.87 -2.60 -2.55 -2.66 0.82", "Zn 12 (4 O) 3.78 19.3 16.4 16.8 16.7 0.77", "Zn 61 (4 O) 3.81 19.2 26.6 27.1 27.2 0.55", "Zn 57 (4 O) 3.90 22.1 23.9 24.3 24.2 0.53"]}, "run_times": ["r²SCAN ground state, with core levels and field gradients, in VASP, 2 runs (150 atoms): 446 to 463 s each on 16 vCPUs (Intel Xeon).", "LAK ground state, with core levels and field gradients, in VASP (150 atoms): 524 s on 16 vCPUs (AMD EPYC).", "HSE06 ground state, with core levels and field gradients, in VASP (150 atoms): 3,022 s on 16 vCPUs (AMD EPYC)."]}